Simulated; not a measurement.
{"formula": "NbSe2", "space_group": "R3m", "property": "dilute substitutional solute", "of": {"solute": "B", "on_the_site_of": "Se"}, "method": {"name": "r²SCAN+rVV10 supercell, relaxed in a fixed cell and corrected for its strain", "program": "dft", "known_error": "In pure non-magnetic metals, plain r²SCAN missed 22 measured heats of solution by 0.13 eV on average and up to 0.5, 32 changes of volume by 0.6 Å³ and up to 3.8, with transition metals' the worst, and 18 bindings with a vacancy by 0.07 eV and up to 0.2, and all three heats at saturation were 0.3 to 0.7 eV too high; no compound was checked; no magnet was checked in this functional."}, "notes": ["An element's sites are numbered in the order in which the structure lists them.", "The remaining notes are on the crystal's structure and ground state.", "r²SCAN+rVV10 can give a metal moments that are too large, or that the real one lacks, and can choose the wrong order."], "caution": "The crystal's structure or ground state is in some doubt; see the notes after the results.", "structure": {"cell": {"a": 3.473, "c": 19.38}, "sites": [["Nb", "3a", 0, 0, 0], ["Se", "3a", 0, 0, 0.2474], ["Se", "3a", 0, 0, 0.4196]], "relaxed_in": "r²SCAN+rVV10", "starting_structure": "a measured one from the Crystallography Open Database"}, "values": {"replaces": "Se", "site": ["Se", "3a", 0, 0, 0.2474], "heat_of_solution_from_its_element_eV": 2.45, "chemical_potential_of_the_replaced_atom_for_that_heat_from_its_element_eV": -0.71, "heat_of_solution_at_saturation_eV": 2.92, "change_of_volume_Å3_per_solute_atom": 0.8}, "ground_state": {"method": "r²SCAN+rVV10", "program": "dft", "energy_above_hull_meV_per_atom": 0, "magnetic_order": "ferromagnetic", "kind_of_order_is_decided_in_this_method": false}, "notes_on_the_results": {"notes": ["One atom of B took the place of one of Se in a ferromagnetic supercell of 48 atoms that repeats every 10.3 Å, and the atoms were relaxed in the fixed cell. Each of two unlike sites was calculated.", "Its heat of solution on Se1 is 2.45 eV, counted from α-rhombohedral B (space group R-3m). That is for the growth of the host that favours the solute most, with a chemical potential, counted from the element at 0 K, of −0.71 eV for Se, in equilibrium with solid Nb₅Se₈ (structure by analogy). The heat would be 2.49 eV on Se2. At saturation the heat on Se1 is 2.92 eV, with chemical potentials, counted from the elements at 0 K, of −0.47 eV for B and −0.71 eV for Se, in equilibrium with solid NbBSe (structure by analogy). That heat depends on how stable solid NbBSe really is, for which only a predicted structure was used. The higher the heat at saturation, the less dissolves there. The other elements' sites weren't calculated, and may be cheaper.", "With the B on Se1, relaxing moves the nearest atoms: 3 Nb by 0.11 Å outwards. The B ends 1.29 Å off the site, and as nearest neighbours has 1 Se at 2.06 Å and 3 Nb at 2.17 Å. By the cell's stress and the host's bulk modulus, each atom of B would swell the crystal by 0.8 Å³, or 3% of a mean atom's volume. The B has next to no moment. It changes the crystal's net moment by −4.57 μB.", "On Se2 the B would change the volume by +1.2 Å³, ends 1.31 Å off the site, and has 1 Se at 2.05 Å and 3 Nb at 2.17 Å.", "No site between the atoms was calculated. Each cell was relaxed again after the B had been pushed 0.3 Å off its place, so that no symmetry could hold it. That gained no more than 0.02 eV. A lower form may still have been missed. Zero-point motion and the entropy of vibrations are left out.", "The remaining notes are on the crystal's structure and ground state.", "The magnetic order is undecided, since the lowest states are too close to rank with confidence.", "The gap depends on the order: in r²SCAN+rVV10 and on the same k-points, another state, with opposed spins and no net moment, has a gap of 0.26 eV."]}, "run_times": {"this_property": ["Choice of a supercell: 4 s on 16 vCPUs (AMD EPYC).", "r²SCAN+rVV10 single point (3 atoms, 2,800 k-points, spin-polarised): 36 s on 16 vCPUs (AMD EPYC).", "r²SCAN+rVV10 single point, 4 runs (spin-polarised): from 47 s (3 atoms, 2,800 k-points) to 4.2 min (48 atoms, 175 k-points) on 16 vCPUs (AMD EPYC), summing to 9.7 min.", "r²SCAN+rVV10 relaxation in a fixed cell, 6 runs (48 atoms, 3×3×3 k-mesh, spin-polarised): from 75 s (4 steps) to 4.5 min (7 steps) on 16 vCPUs (AMD EPYC), summing to 16 min.", "Together these used 7.1 vCPU-hours.", "Its runs, timed or not, include those on the perfect crystal, but not any shared ones behind its elements' energies and its competing phases."]}}